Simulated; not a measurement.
{"title": "Selective deposition: binding and first reactions of AcOH [acetic acid] on amorphous Al₂O₃ with 7.2 OH per nm²", "notation": "A star marks what is bound to the surface. OAc is acetato.", "series": [{"series": "Selective deposition: AcOH [acetic acid] on each surface", "what_changes": "the surface"}, {"series": "Selective deposition: each inhibitor on amorphous Al₂O₃ with 7.2 OH per nm²", "what_changes": "the inhibitor"}], "method": {"slab": "The slab was cut from a glass that the learned potential PET-MAD-S 1.6 quenched from the melt, and that r²SCAN+rVV10 relaxed to zero stress. Its lower part is held, and carries three split water molecules. That potential placed the water, and annealed the slab, and r²SCAN+rVV10 then chose among several forms. For this record DFT relaxed all but the 52 held atoms of the slab's 111 (Al₃₆H₁₄O₆₁), in a periodic cell of 10.36 by 10.70 Å at 90° (1.11 nm²) that is 30 Å high.", "dft": "Plane-wave PAW DFT, with a cutoff of 540 eV (around which the plane waves fade out), the Γ point alone, Gaussian smearing of 0.01 eV and a dipole correction. Each gas is one molecule in a box, at the same cutoff. Structures were converged on r²SCAN+rVV10's own forces, to 0.03 eV/Å unless a doubt says otherwise, by our optimiser, in which a learned potential only chooses the next point. Each energy is then a single point with a search for lower electronic states, magnetic ones included. The values in HSE06-D3(BJ), optB88-vdW, rev-vdW-DF2 and ωB97M-V are such single points on r²SCAN+rVV10's structures, and not those methods' own minima or saddles.", "search_for_poses": "Poses of the whole molecule were proposed by the learned potential PET-MAD-S 1.6.0 and another learned potential, from 240 starts and by brief heating. DFT relaxed 7 of the lowest. The bound state is the lowest that stayed whole, of those and of the reactions' own starts, and a lower one may exist.", "search_for_reactions": "The sorts of reaction were chosen by rule, from the molecule's groups and the face's sites. Each was searched with the potential PET-MAD (PET-MAD-S 1.6, learned from r²SCAN without spin), with D3(BJ) added, from many docked starts at a few sites of each kind and from the lowest poses, by climbing from half-made bonds and by driving them. A second search with a learned potential proposed further paths. DFT followed the likeliest paths of the likeliest sorts, going by their tops and by how firmly their products are held. A product is its own path's, and a lower one may lie at another site. A saddle has a negative curvature in DFT, and was followed down on both sides. No barrier was searched for between the gas, the bound state and a path's own start. A lower path, or another reaction altogether, may exist.", "warnings": "The optimiser's points go through the program's interface for dynamics, which can warn of a trajectory's energy whenever the search jumps to an unrelated structure. A real change of electronic state at a given structure shows against its single point, and is then listed as a doubt.", "states": "All of these are r²SCAN+rVV10's, unless a key names another method. An atom's number is its place in the cell, and a bonded neighbour is any atom within about 1.3 times the sum of the covalent radii, which at a saddle can be a mere contact. Energies count from the surface before the step, with any arriving gas far away. An imaginary wavenumber is from DFT's curvature along a direction that the optimiser's model gave, so its size is a lower limit. A slab's gap and edges are those of the whole thin slab at its k-points, surface states and underside included, so they aren't the material's own. Where a molecule has no bound empty level, its LUMO is a state of its box. The dipole is the whole cell's, and is positive where its positive end is on top. Lists of vibrations hold the other atoms still, and so can give a smaller imaginary one. Positions are those of the molecule and the atoms that hold it, with the vacuum along +z."}, "known_errors": ["This method's transition states missed our check against measurements: r²SCAN+rVV10 put 18 of 19, mostly of small molecules on silicon and metals, lower against the gas than experiments do, and was off by 0.38 eV on average (76% of their mean size, or 3.7 decades in a rate at 250 °C), and rev-vdW-DF2 by 0.30 eV (59%). A second check judged r²SCAN+rVV10's mean errors by pass marks that we fixed beforehand. Its measurements are mostly of small molecules, and its desorptions mostly of weakly bound ones, near 200 K. The 55 free-energy barriers to desorption from metals were 22% off, mostly too high, which passes, but is no better than guessing one value for all (rev-vdW-DF2 was 30% off, mostly too low, and misses). Without Au and Ag r²SCAN+rVV10's error is 32%, which would miss. The 31 on bare oxides and graphite were 18% off, which passes (rev-vdW-DF2 was 29% off, and misses). The 20 prefactors of desorption were 1.5 decades off, mostly too high, which only just passes, but is no better than guessing one value for all. The 16 free-energy barriers to a first reaction on metals were 26% off, mostly too low, which misses (rev-vdW-DF2 was 26% off, mostly too low, and misses). The 14 free-energy barriers to a layer's decomposition on metals were 51% off, mostly too high, which misses, and is no better than guessing one value for all (rev-vdW-DF2 was 50% off, and misses). The worst was four times too high, in a perfect layer that left its fragments no free site, and 3 more layers gave no value. The 10 chances that a precursor reacts at a collision were 4.2 decades off, too high in 8, which misses, and is no better than guessing one value for all (rev-vdW-DF2 was 4.0 decades off, too high in 8, and misses). About half of those references are our estimates from the dose that saturates a face, whereas the calculation is for its best site. The 12 chances that H₂ or CH₄ reacts at a collision with a metal were 1.6 decades off, too high in 12, which passes (rev-vdW-DF2 was 1.0 decades off, too high in 10, and passes). The 43 full layers' densities were 27% off, which misses. On metals the outcome was right for 42 of 43 molecules that react on heating, and 18 of 27 that leave whole, which misses. Another 5 of its slowest cases hadn't ended. No rate was checked for a precursor of Mo, Ru or Hf, on a native oxide, or for any precursor on a layer.", "In r²SCAN+rVV10, 39 bound states moved by 0.02 eV on average (1% of the binding), and by 0.2 eV at most. The tops of 34 fastest reactions moved by 0.11 eV (11% of the barrier): four were lower by 0.1 to 0.5 eV, and three were higher, the worst by 0.8 and 1.2 eV. Once a slower reaction's top fell by 0.5 eV, which made it the fastest. Both searches share their potentials and their rules for sites, so they can miss the same path.", "Outside the rates, energies are electronic ones, extrapolated to no smearing, with no zero-point, thermal or entropy terms and no spin–orbit coupling. They hold for this slab and coverage, and the slab's size wasn't varied for this case.", "The face is one ideal slab, without steps, defects or impurities other than any that its description names, and it carries one such molecule in each cell.", "These are calculated steps on ideal slabs, and no forecast of whether or where a film grows, even where the methods agree. A rule that we built on such steps called 22 of 50 published cases of selective deposition rightly (44%), where always saying “no selectivity” gets 25.", "The Al₂O₃ slab isn't in its lowest form. The values here count from the slab as it was prepared, unless they say otherwise."], "doubts": ["This is one patch of 1.1 nm² of one glass, whose sites differ from each other and from other patches'.", "Some of these results are doubtful; see the notes after them."], "binding": {"value": {"quantity": "adsorption energy, which is negative where it binds. With its sign turned it's the barrier to desorption, if none lies in the way of adsorption", "eV": {"r²SCAN+rVV10": -1.5, "HSE06-D3(BJ)": -1.42, "optB88-vdW": -1.42, "rev-vdW-DF2": -1.32, "ωB97M-V": -1.42}, "agreement": "The slab's 5 methods with dispersion agree on the sign, and span 0.18 eV, or 12% of r²SCAN+rVV10's value."}, "relaxed_poses_above_the_lowest_in_r²SCAN+rVV10_eV": "0.00, 0.07, 0.08, 0.08, 0.26, 0.27, 0.48. These are the relaxations' own energies, before any search for a lower magnetic state.", "held_by": "1 bond between its O and the face's Al and 1 hydrogen bond between its H and the face's O", "shortest_distances_Å": {"its O to the face's Al": 1.88, "its H to the face's O": 1.4}, "its_most_stretched_bond": "O–H, by 12%", "states": {"the surface alone": {"bonded_neighbours_Å": {"Al89": "O90 1.82, O81 1.85, O71 1.85, O56 1.88, O78 1.93", "O106": "H107 0.96, Al75 1.71"}, "bader_charges_e": {"Al89": 2.59, "O106": -1.44}, "gap_eV": {"r²SCAN+rVV10": 4.59, "HSE06-D3(BJ)": 5.68}, "band_edges_from_the_vacuum_eV": {"r²SCAN+rVV10": {"highest_filled": -6.72, "lowest_empty": -2.14}, "HSE06-D3(BJ)": {"highest_filled": -7.6, "lowest_empty": -1.92}}, "dipole_e_Å": -0.24}, "the free molecule": {"bonded_neighbours_Å": {"O114": "C113 1.20", "H119": "O115 0.97"}, "bader_charges_e": {"O114": -1.23, "H119": 0.59}, "homo_lumo_gap_eV": {"r²SCAN+rVV10": 6.05, "HSE06-D3(BJ)": 7.23}}, "the bound molecule": {"bonded_neighbours_Å": {"Al89": "O90 1.79, O114 1.88, O71 1.89, O81 1.90, O78 1.96, O56 2.25", "O106": "H107 0.96, Al75 1.78", "O114": "C113 1.25, Al89 1.88", "H119": "O115 1.09"}, "bader_charges_e": {"Al89": 2.61, "O106": -1.37, "O114": -1.37, "H119": 0.67, "sum over the atoms from the gas": -0.08}, "gap_eV": {"r²SCAN+rVV10": 4.64, "HSE06-D3(BJ)": 5.69}, "dipole_e_Å": 0.15}}, "vibrations": {"method": "r²SCAN+rVV10, harmonic, with imaginary wavenumbers written as negative", "moving_atoms": "C2H6O5", "zero_point_energy_less_the_reactants_eV": 0.02, "wavenumbers_per_cm": [3889, 3161, 3105, 3030, 2702, 1963, 1602, 1488, 1470, 1427, 1371, 1358, 1265, 1223, 1060, 1046, 960, 920, 794, 731, 650, 645, 617, 528, 501, 490, 450, 387, 339, 305, 279, 275, 173, 171, 147, 131, 98, 93, 37]}, "positions_Å": "O56 8.65 5.98 13.50; O71 8.95 6.83 15.94; Al75 9.18 2.53 15.70; O78 6.50 7.14 14.87; O81 6.01 4.69 14.93; Al89 7.58 5.62 15.46; O90 8.64 4.18 15.34; O106 9.85 2.89 17.31; H107 10.05 2.21 17.96; C112 7.57 6.60 19.30; C113 7.89 5.54 18.29; O114 7.15 5.45 17.28; O115 8.90 4.81 18.55; H116 6.53 6.52 19.59; H117 7.69 7.57 18.81; H118 8.22 6.54 20.17; H119 9.23 4.00 17.90"}, "reactions": [{"sort": "condensation of its O–H with the face's O–H group", "equation": "OH* + AcOH → OAc* + H₂O", "reacting_bonds": {"where_the_path's_search_began": "in place of an OH bonded to one Al, with the acid's other oxygen binding", "bonds_to_form": ["H119–O106", "Al75–O114"], "bonds_to_break": ["O115–H119"], "bonds_free_to_break_or_stay": ["Al75–O106"]}, "outcome": "One saddle was found on the path. The product has a lower form, which DFT relaxed from another start, and the way to it wasn't calculated.", "values": [{"quantity": "barrier, from the bound molecule to the highest saddle", "eV": {"r²SCAN+rVV10": 0.6, "HSE06-D3(BJ)": 0.55, "optB88-vdW": 0.53, "rev-vdW-DF2": 0.53, "ωB97M-V": 0.56}, "agreement": "The slab's 5 methods with dispersion span 0.07 eV, or 12% of r²SCAN+rVV10's value."}, {"quantity": "energy of the highest saddle, from the reactants apart", "eV": {"r²SCAN+rVV10": -0.9, "HSE06-D3(BJ)": -0.87, "optB88-vdW": -0.89, "rev-vdW-DF2": -0.79, "ωB97M-V": -0.85}, "agreement": "The slab's 5 methods with dispersion agree on the sign, and span 0.11 eV, or 12% of r²SCAN+rVV10's value."}, {"quantity": "reaction energy with all the products on the surface, from the reactants apart", "eV": {"r²SCAN+rVV10": -1.02, "HSE06-D3(BJ)": -0.94, "optB88-vdW": -0.97, "rev-vdW-DF2": -0.88, "ωB97M-V": -0.91}, "agreement": "The slab's 5 methods with dispersion agree on the sign, and span 0.14 eV, or 14% of r²SCAN+rVV10's value."}, {"quantity": "reaction energy with the by-product in the gas, from the reactants apart", "eV": {"r²SCAN+rVV10": -0.63, "HSE06-D3(BJ)": -0.71, "optB88-vdW": -0.62, "rev-vdW-DF2": -0.54, "ωB97M-V": -0.67}, "agreement": "The slab's 5 methods with dispersion agree on the sign, and span 0.17 eV, or 27% of r²SCAN+rVV10's value."}, {"quantity": "the same, with the product in its settled form", "eV": {"r²SCAN+rVV10": -0.81, "HSE06-D3(BJ)": -0.77, "optB88-vdW": -0.75, "rev-vdW-DF2": -0.67, "ωB97M-V": -0.9}, "agreement": "The slab's 5 methods with dispersion agree on the sign, and span 0.23 eV, or 28% of r²SCAN+rVV10's value."}, {"quantity": "desorption energy of the by-product, which includes the surface's relaxation afterwards, with no barrier searched for", "eV": {"r²SCAN+rVV10": 0.39, "HSE06-D3(BJ)": 0.23, "optB88-vdW": 0.35, "rev-vdW-DF2": 0.35, "ωB97M-V": 0.24}, "agreement": "The slab's 5 methods with dispersion agree on the sign, and span 0.16 eV, or 41% of r²SCAN+rVV10's value."}], "states": [{"state": "the path's start", "is": "a minimum", "energy_eV": -1.42, "lengths_Å": {"H119–O106": 1.51, "Al75–O114": 3.78, "O115–H119": 1.05, "Al75–O106": 1.77}, "bonded_neighbours_Å": {"Al75": "O90 1.76, O106 1.77, O77 1.85, O100 1.88, O79 2.08", "O106": "H107 0.96, Al75 1.77", "O114": "C113 1.25, Al89 1.90", "O115": "H119 1.05, C113 1.29", "H119": "O115 1.05"}, "bader_charges_e": {"Al75": 2.59, "O106": -1.39, "O114": -1.37, "O115": -1.23, "H119": 0.66, "sum over the atoms from the gas": -0.06}, "gap_eV": {"r²SCAN+rVV10": 4.59, "HSE06-D3(BJ)": 5.65}, "dipole_e_Å": 0.11, "other_bonds_since_the_reactants": "Al89–O114 formed"}, {"state": "the saddle", "is": "a saddle", "energy_eV": -0.9, "lengths_Å": {"H119–O106": 1.53, "Al75–O114": 2.64, "O115–H119": 1.03, "Al75–O106": 1.76}, "angles_deg": {"O115–H119–O106": 171, "Al75–O106–H119": 111, "O106–Al75–O114": 80}, "imaginary_wavenumber_per_cm": 74, "bonded_neighbours_Å": {"Al75": "O90 1.76, O106 1.76, O100 1.84, O77 1.88", "O106": "H107 0.96, Al75 1.76", "O114": "C113 1.23", "O115": "H119 1.03, C113 1.31", "H119": "O115 1.03"}, "bader_charges_e": {"Al75": 2.59, "O106": -1.4, "O114": -1.28, "O115": -1.23, "H119": 0.65}, "gap_eV": {"r²SCAN+rVV10": 4.64, "HSE06-D3(BJ)": 5.7}, "dipole_e_Å": -0.11}, {"state": "the path's end", "is": "a minimum", "energy_eV": -1.02, "lengths_Å": {"H119–O106": 1.08, "Al75–O114": 1.9, "O115–H119": 1.38, "Al75–O106": 1.87}, "bonded_neighbours_Å": {"Al75": "O90 1.77, O100 1.87, O106 1.87, O114 1.90, O77 1.95", "O106": "H107 0.97, H119 1.08, Al75 1.87", "O114": "C113 1.28, Al75 1.90", "O115": "C113 1.25", "H119": "O106 1.08"}, "bader_charges_e": {"Al75": 2.6, "O106": -1.36, "O114": -1.38, "O115": -1.24, "H119": 0.65}, "gap_eV": {"r²SCAN+rVV10": 4.65, "HSE06-D3(BJ)": 5.71}, "dipole_e_Å": -0.01, "other_bonds_since_the_reactants": "Al75–O79 parted"}, {"state": "the surface after the step", "is": "a minimum", "lengths_Å": {"Al75–O114": 1.79}, "bonded_neighbours_Å": {"Al75": "O114 1.79, O90 1.79, O77 1.86, O79 1.88, O100 1.91", "O114": "C113 1.29, Al75 1.79", "O115": "C113 1.24"}, "bader_charges_e": {"Al75": 2.6, "O114": -1.41, "O115": -1.27}, "gap_eV": {"r²SCAN+rVV10": 4.63, "HSE06-D3(BJ)": 5.67}, "band_edges_from_the_vacuum_eV": {"r²SCAN+rVV10": {"highest_filled": -6.47, "lowest_empty": -1.85}, "HSE06-D3(BJ)": {"highest_filled": -7.3, "lowest_empty": -1.63}}, "dipole_e_Å": -0.07, "other_bonds_since_the_reactants": "O69–H108 formed, and O79–H108 parted"}, {"state": "the leaving gas", "is": "a molecule of H₂O", "lengths_Å": {"H119–O106": 0.96}, "bonded_neighbours_Å": {"O106": "H119 0.96, H107 0.96", "H119": "O106 0.96"}, "bader_charges_e": {"O106": -1.14, "H119": 0.57}, "homo_lumo_gap_eV": {"r²SCAN+rVV10": 7.22, "HSE06-D3(BJ)": 7.97}}, {"state": "the settled product", "bonded_neighbours_Å": {"Al75": "O90 1.78, O114 1.83, O77 1.84, O79 1.91, O100 1.92", "O114": "C113 1.29, Al75 1.83", "O115": "C113 1.25, Al63 2.20"}, "bader_charges_e": {"Al75": 2.59, "O114": -1.38, "O115": -1.32}, "gap_eV": {"r²SCAN+rVV10": 4.54, "HSE06-D3(BJ)": 5.58}, "dipole_e_Å": 0.18}], "vibrations_at_its_top": {"method": "r²SCAN+rVV10, harmonic, with imaginary wavenumbers written as negative", "moving_atoms": "C2H7AlO4", "zero_point_energy_less_the_reactants_eV": 0.05, "wavenumbers_per_cm": [3863, 3760, 3159, 3114, 3041, 2667, 2435, 1719, 1531, 1471, 1459, 1405, 1393, 1341, 1076, 1060, 1054, 1022, 916, 810, 796, 727, 706, 637, 596, 549, 508, 465, 422, 377, 336, 298, 279, 244, 152, 145, 133, 86, 72, 57, 36, -9]}, "positions_Å": {"the saddle": "Al75 9.05 2.55 15.97; O77 9.41 1.00 14.98; O90 8.68 4.13 15.28; O100 7.62 1.52 16.46; O106 10.26 2.61 17.25; H107 11.18 2.58 17.01; C112 7.67 5.80 19.27; C113 8.32 4.64 18.57; O114 7.71 3.90 17.80; O115 9.60 4.51 18.83; H116 6.59 5.73 19.19; H117 8.01 6.72 18.79; H118 7.99 5.84 20.31; H119 9.95 3.74 18.24", "the surface after the step": "Al75 9.23 2.52 15.65; O77 9.48 0.80 14.98; O79 10.49 2.89 14.31; O90 8.65 4.20 15.36; O100 7.67 1.62 16.28; C112 10.45 4.39 18.76; C113 10.95 3.55 17.62; O114 10.14 2.65 17.19; O115 12.07 3.77 17.15; H116 9.85 3.79 19.45; H117 9.79 5.15 18.32; H118 11.26 4.89 19.27"}, "notes_on_the_results": {"doubts": ["By the surface after the step, O79–H108 parted too. The energies include that."]}}, {"sort": "scission of its O–H bond", "equation": "AcOH → OAc* + H*, by O–H scission", "outcome": "A separate search of ours, for the same reaction on this slab, found a lower path, at the same site or an equivalent one. The top that is given is its highest saddle. That path's product lies at about -1.3 eV in r²SCAN+rVV10, but the products that are given are the first search's. Any doubts or notes on a saddle or a path are the first search's. The product has a lower form, which a learned potential found and DFT relaxed, and the way to it wasn't calculated. The reaction energy is that form's.", "doubts": ["Some of these results are doubtful; see the notes after them."], "values": [{"quantity": "barrier, from the bound molecule to the approximate top", "eV": {"r²SCAN+rVV10": 0.19, "HSE06-D3(BJ)": 0.22, "optB88-vdW": 0.21, "rev-vdW-DF2": 0.2, "ωB97M-V": 0.21}, "agreement": "The slab's 5 methods with dispersion span 0.03 eV, or 16% of r²SCAN+rVV10's value."}, {"quantity": "energy of the approximate top, from the reactants apart", "eV": {"r²SCAN+rVV10": -1.31, "HSE06-D3(BJ)": -1.19, "optB88-vdW": -1.21, "rev-vdW-DF2": -1.12, "ωB97M-V": -1.21}, "agreement": "The slab's 5 methods with dispersion agree on the sign, and span 0.19 eV, or 15% of r²SCAN+rVV10's value."}, {"quantity": "reaction energy with all the products on the surface, from the reactants apart", "eV": {"r²SCAN+rVV10": -1.46, "HSE06-D3(BJ)": -1.4, "optB88-vdW": -1.45, "rev-vdW-DF2": -1.32, "ωB97M-V": -1.49}, "agreement": "The slab's 5 methods with dispersion agree on the sign, and span 0.17 eV, or 12% of r²SCAN+rVV10's value."}], "states": [{"state": "the approximate top", "lengths_Å": {"H119–O90": 1.21, "O114–Al89": 1.89, "O115–H119": 1.24, "O90–Al89": 1.91}, "bonded_neighbours_Å": {"Al89": "O71 1.87, O81 1.88, O114 1.89, O78 1.91, O90 1.91, O56 2.14", "O90": "H119 1.21, Al75 1.89, Al89 1.91, Al54 1.99", "O114": "C113 1.27, Al89 1.89", "O115": "H119 1.24, C113 1.27", "H119": "O90 1.21, O115 1.24"}, "bader_charges_e": {"Al89": 2.6, "O90": -1.61, "O114": -1.36, "O115": -1.24, "H119": 0.63}, "gap_eV": {"r²SCAN+rVV10": 4.49, "HSE06-D3(BJ)": 5.6}, "dipole_e_Å": -0.04}, {"state": "the settled product", "bonded_neighbours_Å": {"Al89": "O114 1.80, O71 1.85, O81 1.86, O78 1.92, O90 1.95", "O90": "H119 0.98, Al89 1.95, Al75 1.99, Al54 2.03", "O114": "C113 1.30, Al89 1.80", "O115": "C113 1.23", "H119": "O90 0.98"}, "bader_charges_e": {"Al89": 2.6, "O90": -1.51, "O114": -1.4, "O115": -1.28, "H119": 0.62}, "gap_eV": {"r²SCAN+rVV10": 4.27, "HSE06-D3(BJ)": 5.42}, "dipole_e_Å": -0.2}], "notes_on_the_results": {"doubts": ["Its top is a saddle that a separate search of ours found, and wasn't converged again here."]}}], "rates": {"about": "Rates are by transition-state theory, from each named method's energies on r²SCAN+rVV10's structures, with a value for each temperature. The spread is the range of the methods' logarithms. rev-vdW-DF2 and optB88-vdW are close kin, so their agreement shows little. Gases are ideal, with their translation, rigid rotation, symmetry number and spin. Calculated vibrations are r²SCAN+rVV10's harmonic ones, of the whole molecule and of the surface's light atoms that it engages. A small imaginary one counts as real, and any under 50 cm⁻¹ is raised to that. Estimated vibrations come from a rule of ours, which turns a gas's rigid motions into soft vibrations and is fitted to calculated ones, so their prefactors are only typical ones. On 919 calculated states, most of them outside that fit, it misses the free energy's thermal part by 12% on average (about 13-fold in a rate at 280 °C), and by far more with bulky ligands, so it's shifted to match a like calculated state where there is one. Every site is taken to cover 0.2 nm², to match the calculated one, to ignore its neighbours and to trap each molecule that strikes it while it's empty. Desorption follows from that by detailed balance. “At once” marks a constant over kT/h, about 10¹³ s⁻¹, where this theory fails and no spread is given. A reaction's rate is how fast an unreacted site is converted for good, if that were its only reaction. A product can fall back until its by-product leaves, or until a further step uses it up, which is assumed to take a second. Only the time that a site spends unreacted is counted, so a rate can exceed that step's. The rate includes the wait for a molecule, so it can't exceed the collisions, and methods that all reach that limit may still differ on the barrier. Tunnelling, other conformers and a weakly bound molecule's free gliding are left out, so the spread isn't the whole error. These are single steps on an ideal face, and not rates of growth.", "celsius": [150, 250, 350, 450], "gas_pressure_Pa": 10, "log10_collisions_with_a_site_per_second": [4.5, 4.5, 4.4, 4.4], "the_whole_molecule": {"vibrations": "calculated", "entropy_of_adsorption_J_per_mol_K_at_250_C_and_1_bar": -194, "desorption": {"log10_prefactor_per_second_at_250_C": 18.4, "arrhenius_activation_energy_eV_at_250_C": {"r²SCAN+rVV10": 1.44, "rev-vdW-DF2": 1.26, "optB88-vdW": 1.36, "HSE06-D3(BJ)": 1.36, "ωB97M-V": 1.36}, "log10_rate_constant_per_second": {"r²SCAN+rVV10": [1.2, 4.5, 6.7, 8.3], "rev-vdW-DF2": [3.3, 6.2, 8.1, 9.5], "optB88-vdW": [2.2, 5.3, 7.4, 8.9], "HSE06-D3(BJ)": [2.2, 5.3, 7.4, 8.9], "ωB97M-V": [2.2, 5.3, 7.4, 8.9], "spread": [2.1, 1.7, 1.4, 1.2]}}, "log10_share_of_sites_taken_if_it_did_not_react": {"r²SCAN+rVV10": [0.0, -0.3, -2.3, -3.9], "rev-vdW-DF2": [0.0, -1.7, -3.7, -5.1], "optB88-vdW": [0.0, -0.9, -2.9, -4.5], "HSE06-D3(BJ)": [0.0, -0.9, -2.9, -4.5], "ωB97M-V": [0.0, -0.9, -2.9, -4.5], "spread": [0.0, 1.4, 1.4, 1.2]}}, "reactions": [{"equation": "OH* + AcOH → OAc* + H₂O", "vibrations": "calculated and estimated", "over_its_transition_state_from_the_bound_molecule": {"log10_prefactor_per_second_at_250_C": 13.4, "arrhenius_activation_energy_eV_at_250_C": {"r²SCAN+rVV10": 0.64, "rev-vdW-DF2": 0.58, "optB88-vdW": 0.57, "HSE06-D3(BJ)": 0.59, "ωB97M-V": 0.6}, "log10_rate_constant_per_second": {"r²SCAN+rVV10": [5.8, 7.3, 8.3, 9.0], "rev-vdW-DF2": [6.5, 7.9, 8.7, 9.4], "optB88-vdW": [6.6, 7.9, 8.8, 9.4], "HSE06-D3(BJ)": [6.4, 7.7, 8.6, 9.3], "ωB97M-V": [6.2, 7.6, 8.5, 9.2], "spread": [0.8, 0.6, 0.5, 0.4]}}, "log10_reverse_rate_constant_per_second": {"r²SCAN+rVV10": [11.3, 11.6, 11.9, 12.1], "rev-vdW-DF2": [11.5, 11.9, 12.1, 12.3], "optB88-vdW": [11.7, 12.0, 12.2, 12.4], "HSE06-D3(BJ)": [11.8, 12.1, 12.3, 12.4], "ωB97M-V": [12.0, 12.3, 12.4, 12.5], "spread": [0.7, 0.7, 0.5, 0.4]}, "desorption_of_its_by_product": {"log10_rate_constant_per_second": {"r²SCAN+rVV10": [12.6, "at once", "at once", "at once"], "rev-vdW-DF2": ["at once", "at once", "at once", "at once"], "optB88-vdW": ["at once", "at once", "at once", "at once"], "HSE06-D3(BJ)": ["at once", "at once", "at once", "at once"], "ωB97M-V": ["at once", "at once", "at once", "at once"]}}, "log10_chance_that_a_colliding_molecule_reacts_before_it_leaves": {"r²SCAN+rVV10": [0.0, 0.0, 0.0], "rev-vdW-DF2": [0.0, 0.0, -0.4], "optB88-vdW": [0.0, 0.0, 0.0], "HSE06-D3(BJ)": [0.0, 0.0, 0.0], "ωB97M-V": [0.0, 0.0, 0.0, -0.2]}, "log10_rate_per_site_per_second_if_it_were_the_only_reaction": {"rev-vdW-DF2": [4.0], "ωB97M-V": [4.2]}}, {"equation": "AcOH → OAc* + H*, by O–H scission", "note": "An approximate top stands in for its transition state, so its rate is rough. By r²SCAN+rVV10 at 150 °C its product mostly falls back, so its rate rests on the assumed further step, and would be higher if that is quicker.", "vibrations": "calculated", "over_its_transition_state_from_the_bound_molecule": {"log10_prefactor_per_second_at_250_C": 13.9, "log10_rate_constant_per_second": {"r²SCAN+rVV10": [12.1, 12.4, 12.7, 12.8], "rev-vdW-DF2": [11.9, 12.3, 12.6, 12.8], "optB88-vdW": [11.8, 12.2, 12.5, 12.7], "HSE06-D3(BJ)": [11.7, 12.1, 12.4, 12.6], "ωB97M-V": [11.9, 12.2, 12.5, 12.7], "spread": [0.4, 0.3, 0.3, 0.2]}}, "log10_rate_per_site_per_second_if_it_were_the_only_reaction": {"r²SCAN+rVV10": [-0.2, -2.1, -3.6], "rev-vdW-DF2": [0.2, -1.3, -3.2], "optB88-vdW": [0.6, -0.2, -2.2, -3.7], "HSE06-D3(BJ)": [-0.6, -2.5, -4.0], "ωB97M-V": [1.2, 0.3, -1.8, -3.3]}}]}, "notes_on_the_results": {"doubts": ["One of the face's protons moved to, or well towards, another atom under the bound molecule. The binding includes that, and no barrier to it was searched for."]}, "run_times": ["placing of the adsorbate's starts, by geometry alone: 2 s on 4 vCPUs (AMD EPYC).", "relaxations with a learned potential, and not DFT, 2 runs (119 atoms): 3 to 40 s each on one shared H100.", "anneals by molecular dynamics, and relaxations with a learned potential, and not DFT, 3 runs (116 to 119 atoms): 33 to 70 s each on one shared H100.", "search for poses with the learned potential PET-MAD-S 1.6.0 and D3 (119 atoms): 1,303 s on 16 vCPUs (Intel Xeon).", "r²SCAN+rVV10 relaxation, with the learned potential PET-MAD choosing the steps, 16 runs (111 to 119 atoms): 32 to 105 s each on 16 vCPUs (AMD EPYC, Intel Xeon).", "r²SCAN+rVV10 single point, with a search for lower electronic states, 17 runs (111 to 119 atoms): 33 to 76 s each on 16 vCPUs (AMD EPYC, Intel Xeon).", "r²SCAN+rVV10 relaxation of a molecule in the DFT code, with the learned potential PET-MAD choosing the steps, 2 runs (3 to 8 atoms): 18 to 23 s each on 8 vCPUs (AMD EPYC).", "r²SCAN+rVV10 single point of a molecule in the DFT code, with a search for lower electronic states, 2 runs (3 to 8 atoms): 15 to 25 s each on 8 vCPUs (AMD EPYC).", "search for the step's paths with the learned potential PET-MAD and D3(BJ), 2 runs (119 atoms): 3,033 to 5,135 s each on 16 vCPUs (AMD EPYC, Intel Xeon).", "first guesses at the step's saddles with the learned potential PET-MAD and D3(BJ), 2 runs (119 atoms): 535 to 543 s each on 16 vCPUs (AMD EPYC).", "searches for saddles and their ends with a learned potential, and not DFT, 6 runs (119 atoms): 32 to 254 s each on one shared H100.", "turning groups about their bonds, with no energies, 2 runs: 2 s each on 4 vCPUs (Intel Xeon).", "checks of the proposed structures with the learned potential PET-MAD and D3(BJ), 2 runs (119 atoms): 319 to 339 s each on 8 vCPUs (AMD EPYC).", "r²SCAN+rVV10 search for saddles and their ends in the DFT code, with the learned potential PET-MAD choosing the steps, 2 runs (119 atoms): 1,423 to 2,038 s each on 16 vCPUs (AMD EPYC).", "rev-vdW-DF2 single point, with a search for lower electronic states, 5 runs (111 to 119 atoms): 29 to 50 s each on 16 vCPUs (AMD EPYC, Intel Xeon).", "optB88-vdW single point, with a search for lower electronic states, 5 runs (111 to 119 atoms): 35 to 39 s each on 16 vCPUs (AMD EPYC).", "HSE06-D3(BJ) single point, with a search for lower electronic states, 3 runs (111 to 119 atoms): 14 to 19 s each on one H200.", "ωB97M-V single point, with a search for lower electronic states, 3 runs (111 to 119 atoms): 23 to 33 s each on one H200.", "rev-vdW-DF2 single point of a molecule in the DFT code, with a search for lower electronic states, 2 runs (3 to 8 atoms): 15 to 19 s each on 8 vCPUs (AMD EPYC, Intel Xeon).", "optB88-vdW single point of a molecule in the DFT code, with a search for lower electronic states, 2 runs (3 to 8 atoms): 12 s each on 8 vCPUs (AMD EPYC).", "HSE06-D3(BJ) single point of a molecule in the DFT code, with a search for lower electronic states, 2 runs (3 to 8 atoms): 12 to 18 s each on 8 vCPUs (AMD EPYC).", "ωB97M-V single point of a molecule in the DFT code, with a search for lower electronic states, 2 runs (3 to 8 atoms): 35 to 63 s each on 8 vCPUs (AMD EPYC).", "rev-vdW-DF2 single points on 3 structures in the DFT code, with a search for lower electronic states (119 atoms): 85 s on 16 vCPUs (AMD EPYC).", "optB88-vdW single points on 3 structures in the DFT code, with a search for lower electronic states (119 atoms): 93 s on 16 vCPUs (AMD EPYC).", "HSE06-D3(BJ) single points on 3 structures in the DFT code, with a search for lower electronic states (119 atoms): 43 s on one H200.", "ωB97M-V single points on 3 structures in the DFT code, with a search for lower electronic states (119 atoms): 78 s on one H200.", "rev-vdW-DF2 single points on 4 structures in the DFT code, with a search for lower electronic states (119 atoms): 159 s on 16 vCPUs (AMD EPYC).", "optB88-vdW single points on 4 structures in the DFT code, with a search for lower electronic states (119 atoms): 122 s on 16 vCPUs (AMD EPYC).", "HSE06-D3(BJ) single points on 4 structures in the DFT code, with a search for lower electronic states (119 atoms): 50 s on one H200.", "ωB97M-V single points on 4 structures in the DFT code, with a search for lower electronic states (119 atoms): 90 s on one H200.", "r²SCAN+rVV10 force constants by finite differences in the DFT code, 10 runs (111 to 119 atoms): 101 to 541 s each on 16 vCPUs (AMD EPYC, Intel Xeon).", "r²SCAN+rVV10 force constants by finite differences in the DFT code (8 atoms): 162 s on 8 vCPUs (AMD EPYC).", "HSE06-D3(BJ) single point, with a search for lower electronic states, 2 runs (116 to 119 atoms): 215 to 266 s each on 16 vCPUs (Intel Xeon).", "ωB97M-V single point, with a search for lower electronic states, 2 runs (116 to 119 atoms): 497 to 538 s each on 16 vCPUs (Intel Xeon)."]}